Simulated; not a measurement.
{"formula": "Ba2AgZn3Sb4", "space_group": "P-4m2", "property": "electric field gradients and quadrupole couplings", "method": {"name": "r²SCAN+rVV10", "program": "dft", "known_error": "In our tests on 74 crystals, 83 quadrupole couplings of various elements lay typically 10% from the measured ones, and within 25% four times in five, though small ones can be far off."}, "notes": ["The gradients are for atoms at rest. Vzz is the tensor's principal value of largest size. A coupling is the size of eQVzz/h, for the isotope's tabulated quadrupole moment Q (Stone, IAEA, INDC(NDS)-0833, 2021). A site's number counts its element's sites in the structure's order.", "Spin–orbit coupling is left out, which can move the gradients at and beside Sb. In our tests it moved some heavy elements' by next to nothing, and Bi's in Bi₂Se₃ by over half."], "caution": "Some of these results are doubtful; see the notes after them.", "structure": {"cell": {"a": 5.023, "c": 10.391}, "sites": [["Ba", "2g", 0, 0.5, 0.2452], ["Ag", "1a", 0, 0, 0], ["Zn", "1b", 0.5, 0.5, 0], ["Zn", "2g", 0, 0.5, 0.6146], ["Sb", "1c", 0.5, 0.5, 0.5], ["Sb", "1d", 0, 0, 0.5], ["Sb", "2g", 0, 0.5, 0.8696]], "relaxed_in": "r²SCAN+rVV10", "starting_structure": "a calculated one from the Alexandria database"}, "values": {"sites": {"Ba": {"Vzz_1e21_V_per_m2": 1.04, "asymmetry": 0.66, "isotope": "137Ba", "quadrupole_coupling_size_MHz": 5.95, "highest_NQR_line_MHz": 3.18}, "Ag": {"Vzz_1e21_V_per_m2": 0.9, "asymmetry": 0.0}, "Zn1": {"Vzz_1e21_V_per_m2": -0.31, "asymmetry": 0.0, "isotope": "67Zn", "quadrupole_coupling_size_MHz": 0.901, "highest_NQR_line_MHz": 0.27}, "Zn2": {"Vzz_1e21_V_per_m2": -1.89, "asymmetry": 0.13, "isotope": "67Zn", "quadrupole_coupling_size_MHz": 5.57, "highest_NQR_line_MHz": 1.66}, "Sb1": {"Vzz_1e21_V_per_m2": -23.5, "asymmetry": 0.0, "Vzz_axis": "along c", "isotope": "121Sb", "quadrupole_coupling_size_MHz": 309, "highest_NQR_line_MHz": 92.7}, "Sb2": {"Vzz_1e21_V_per_m2": -24.6, "asymmetry": 0.0, "Vzz_axis": "along c", "isotope": "121Sb", "quadrupole_coupling_size_MHz": 323, "highest_NQR_line_MHz": 96.8}, "Sb3": {"Vzz_1e21_V_per_m2": 8.35, "asymmetry": 0.98, "isotope": "121Sb", "quadrupole_coupling_size_MHz": 110, "highest_NQR_line_MHz": 29.1}}}, "ground_state": {"method": "r²SCAN+rVV10", "program": "dft", "energy_above_hull_meV_per_atom": 62, "magnetic_order": "none"}, "notes_on_the_results": {"notes": ["By Löwdin's projections, Sb1's p orbital along the axis of Vzz holds 1.45 electrons, and the two across it 1.23 each on average; Sb2's p orbital along the axis of Vzz holds 1.45 electrons, and the two across it 1.23 each on average; Sb3's p orbital along the axis of Vzz holds 1.37 electrons, and the two across it 1.41 each on average. These counts move charge from anions to cations, so they compare only between sites with like neighbours, and to about 0.03 electron. In our tests such counts followed large changes of a gradient, but not always those of about 10%.", "At Ba, Ag, Zn1 and Zn2, a coarser mesh of k-points may change the gradient by up to a quarter, or by 0.04 × 10²¹ V/m² where it is small.", "Where the asymmetry is near 1, Vzz's sign and axis say little."]}, "run_times": {"this_property": ["r²SCAN+rVV10 single point with electric field gradients, 2 runs (10 atoms): 21 s (726 k-points) and 31 s (1,536 k-points) on 16 vCPUs (AMD EPYC).", "r²SCAN+rVV10 single point (10 atoms, 384 k-points): 62 s on 4 vCPUs (AMD EPYC).", "Together these used 18 vCPU-minutes."]}}